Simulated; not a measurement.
{"formula": "Ca2YSc", "space_group": "P4mm", "property": "orbital make-up of the electronic states", "method": {"name": "r²SCAN, with Löwdin's projections of the states", "program": "our DFT code", "known_error": "In our tests on 61 crystals, our DFT code and VASP agreed within 0.05 eV on a centre and 1 point on a share nine times in ten, but another choice of orbitals often changes a share by 10 to 60% of itself, and typically moves a centre by 0.1 eV, or by 0.3 for an early metal's d and 0.7 for a metal's p."}, "notes": ["Our DFT code projects the states on free atoms' orbitals, made orthogonal by Löwdin's method, and our own script averages over energy, so counts and shares are approximate.", "A shell's centre is the mean energy of the middle 80% of its filled states, over all its element's atoms, and its marks are the means around their 10% and 90% points. Its count includes its share of the bonds, so a formally empty shell has one too.", "Energies are from the Fermi level, and states are counted down to −17 eV. A shell may have gaps between its marks, so its centre is a mean and needn't be a level. Weight in a distant band can pull a mark far out, and the centre too.", "Densities of states are of both spins, and are converged to about 5%, except beside narrow peaks and in dips. Those at the Fermi level are averaged over about 0.1 eV, so beside a steep edge they take in its tail.", "The rest of the states lies in shells that aren't named, such as most elements' outer s, or in no orbital, as between the atoms. Most metals' empty p shells aren't projected on, so their neighbours' counts and shares take in part of that weight.", "The empty d shell of Ca is projected on for the shares, and not for the counts.", "The d shells of Ca, Y and Sc are wide enough to take in part of the neighbours' states, so their weight in the filled states and at the Fermi level can be too high.", "The remaining notes are on the crystal's structure and ground state.", "r²SCAN can give a metal moments that are too large, or that the real one lacks, and can choose the wrong order."], "structure": {"cell": {"a": 3.779, "c": 9.902}, "sites": [["Ca", "1a", 0, 0, 0], ["Ca", "1b", 0.5, 0.5, 0.2961], ["Y", "1a", 0, 0, 0.5686], ["Sc", "1b", 0.5, 0.5, 0.7641]], "relaxed_in": "r²SCAN", "starting_structure": "a calculated one from the Alexandria database"}, "values": {"filled_shells": {"Y 4d": {"electrons_per_atom": 2.3, "centre_eV": -0.77, "lower_mark_eV": -1.8, "upper_mark_eV": -0.2}, "Sc 3d": {"electrons_per_atom": 1.8, "centre_eV": -0.64, "lower_mark_eV": -1.6, "upper_mark_eV": -0.2}}, "states_at_the_fermi_level_per_eV_per_atom": 0.95, "mean_states_per_eV_per_atom_in_ranges_from_the_fermi_level": {"−1.5 to 0 eV": 1.06, "−0.3 to 0 eV": 1.28, "0 to 0.3 eV": 0.81, "0 to 1.5 eV": 1.73}, "shares_at_the_fermi_level_percent": {"Ca 3d": 29, "Sc 3d": 23, "Y 4d": 22, "the rest": 25}, "states_at_the_fermi_level_per_eV_per_atom_of_its_element": {"Ca 3d": 0.56, "Y 4d": 0.83, "Sc 3d": 0.89}}, "ground_state": {"method": "r²SCAN", "program": "our DFT code", "energy_above_hull_meV_per_atom": 104, "magnetic_order": "ferromagnetic"}, "notes_on_the_results": {"notes": ["Within 1.5 eV of the Fermi level the density of states, per eV and atom and averaged over about 0.1 eV, is highest (2.73) at +0.90 eV. Within 1.5 eV of the Fermi level it is lowest (0.62) at the lower end of that range."]}, "run_times": {"this_property": ["Our DFT code, r²SCAN single point with density of states, 2 runs (4 atoms, 324 k-points, 2,023-point k-mesh for the density of states, spin-polarised): 42 to 44 s each on 16 vCPUs (Intel Xeon).", "Of these, the runs added for the analysis of the shells (methods run: r²SCAN) used 12 vCPU-minutes.", "Of these, the runs added for the analysis of the Fermi level (methods run: r²SCAN) used 11 vCPU-minutes.", "A calculation may also rest on runs that weren't added for it."]}}